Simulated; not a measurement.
{"material": "amorphous SiO₂/largely crystalline HfO₂ with an oxide layer of 75% C and 25% La", "family": "dipole layers between amorphous silica and largely crystalline hafnia", "design": {"dopant": "La", "codopant": "C", "share": 75}, "added_cations_1e14_per_cm2": {"C": 5.44, "La": 1.81}, "method": "Learned potentials made this structure. NEP89 quenched the two films, and PET-MAD relaxed them, and then, with every mass set to 25 u, melted the middle of the stack at 5000 K, held it at 3200 K for 4.5 ps, cooled it to 1400 K in 9 ps and then to 100 K, and relaxed it. r²SCAN at 500 eV (PAW, Γ point, dipole correction) then relaxed it for up to 12 steps, towards 0.12 eV/Å. Atoms tagged 0 stayed where the potentials put them, and those tagged 2 moved as one body. The undoped stacks' and crystalline oxides' values were calculated beforehand in the DFT code, with the same PAW files. A threshold shift is the vacuum step of a blank, which is the same stack with a layer of HfO₂, less this stack's. In trials with C alone, no chain of bonds joined the silica to the hafnia in 12 of 16 cells. The shift of such a cell is that of two separate faces with the oxide between them, and not of a bonded gate stack. About half of the carbon was free CO₂.", "check_against_measurements": "This method missed its check: for six elements, differences between mean shifts were 0.32 V off, where 0.25 was allowed and predicting no change gives 0.44. That supports a large change's direction, and not its size. The other quantities are unchecked.", "limits": "There is no silicon channel, gate metal or fixed charge, and the layer was put at the interface by hand. The potentials have no explicit long-range electrostatics. PET-MAD's energies favour large dipoles more than r²SCAN's do, so it probably exaggerates differences between layers. The slab's free faces can set its gap. The melt's height is fixed by an assumed volume for each oxide, which the added thickness mostly repeats.", "note": "This is one small glass. Its step scatters from glass to glass by 0.6 to 1.2 V, depending on the layer, so only the mean of many is a prediction. A state's shares are as the DFT code divides it among the atoms, and another division would give other shares.", "zero_of_the_shifts": "The blank only adds HfO₂ to HfO₂, which should shift nothing, yet its vacuum step lies 0.26 ± 0.05 V from that of the stack with no layer, for an unknown cause. So the zero of these shifts is unsure by about that much, and those from the blank were mostly more negative than the measured ones.", "r2SCAN": {"vacuum_step_hafnia_less_silica_eV": -2.224, "slab_gap_eV": 2.879, "highest_filled_state_shares": {"Si": 0.07, "O": 0.93, "Hf": 0.0, "C": 0.0, "La": 0.0}, "lowest_empty_state_shares": {"Si": 0.0, "O": 0.39, "Hf": 0.61, "C": 0.0, "La": 0.0}, "threshold_shift_V": 0.358, "largest_force_left_eV_per_angstrom": 0.824, "dopants": {"C": {"effective_coordination_number": 2.58, "oxygen_bond_angstrom": 1.238, "share_of_its_oxygens_on_Si": 0.12, "share_of_its_oxygens_on_Hf": 0.38}, "La": {"effective_coordination_number": 4.98, "oxygen_bond_angstrom": 2.379, "share_of_its_oxygens_on_Si": 0.36, "share_of_its_oxygens_on_Hf": 0.36}}, "Si_O_Si_bridges": 43, "oxygens_on_one_Si": 9, "O_O_bonds": 0}, "structure_from_the_learned_potentials": {"cell_angstrom": [10.5, 10.5, 30.0], "elements": "Si O O O O Si O Si O O O O O O O O Si O O O O Si Si O Si Si Si Si O O O O O O O O O Si O O O Si Si O O O Si O Si Si Si Si O O Si O O O O O O O Si Si O O Si Si O Si O O O O O O O Hf O O O O O O Hf Hf Hf Hf Hf Hf Hf O O Hf Hf Hf Hf Hf Hf Hf Hf Hf Hf O O O O O Hf O O O Hf O O Hf O O O O O O O O O O O O O Hf O O Hf O O O O O Hf O O O O O O O O C O O O O C O La C C O O O O C La O O O C", "tags": "00000110011001011111111110001000100000011011111001110100100101001111111022111212111212111222212111111221221221112122111222122212221122221112211211111111111111111111111", "positions_angstrom": [[9.438, 1.567, 7.241], [3.667, 6.087, 7.4], [10.252, 8.343, 5.62], [7.912, 2.169, 7.394], [0.241, 3.894, 8.522], [1.107, 9.128, 10.736], [4.97, 2.297, 11.689], [0.986, 3.529, 7.149], [6.335, 0.138, 7.155], [5.208, 8.119, 11.506], [10.097, 7.965, 16.577], [3.45, 8.221, 8.924], [4.907, 9.695, 5.264], [9.004, 2.993, 10.212], [9.073, 8.654, 8.12], [7.496, 4.176, 16.627], [8.004, 5.265, 12.272], [3.819, 1.898, 14.097], [1.374, 5.503, 10.367], [3.862, 10.064, 12.948], [2.551, 8.674, 11.347], [6.24, 7.167, 10.666], [5.123, 2.454, 13.311], [8.09, 5.817, 13.748], [10.395, 5.808, 10.18], [6.342, 1.71, 7.511], [2.511, 9.424, 8.334], [1.383, 8.343, 5.824], [5.472, 3.859, 13.901], [2.467, 2.821, 7.271], [5.47, 8.047, 7.204], [5.261, 2.635, 6.694], [7.23, 1.228, 11.115], [9.355, 0.16, 6.46], [1.267, 4.969, 6.475], [10.402, 2.577, 6.385], [9.43, 6.233, 8.86], [3.481, 10.419, 5.675], [10.253, 1.352, 8.635], [1.63, 10.058, 9.493], [5.461, 6.598, 9.357], [2.72, 5.62, 6.154], [2.939, 0.577, 13.822], [6.687, 5.917, 11.55], [5.804, 1.853, 9.061], [1.751, 7.977, 17.335], [0.455, 1.192, 12.029], [7.583, 8.795, 5.875], [6.082, 9.27, 6.34], [5.672, 1.315, 10.585], [4.086, 9.299, 11.542], [9.036, 7.734, 9.388], [2.229, 6.995, 5.39], [7.372, 3.626, 19.295], [9.071, 9.065, 6.531], [2.196, 9.582, 5.105], [8.525, 1.754, 17.613], [1.453, 8.596, 7.43], [3.56, 4.339, 5.487], [7.638, 7.924, 10.183], [3.37, 10.364, 7.316], [0.243, 10.134, 11.629], [4.518, 7.212, 8.213], [3.714, 2.834, 6.174], [7.469, 2.058, 15.218], [10.451, 7.989, 10.302], [7.389, 2.618, 16.81], [8.316, 2.362, 11.546], [1.588, 1.168, 13.148], [10.446, 2.652, 9.592], [4.755, 10.444, 10.547], [3.457, 1.497, 5.244], [0.27, 9.882, 22.868], [3.774, 2.108, 23.076], [4.692, 9.22, 16.646], [9.075, 3.625, 21.21], [6.765, 9.246, 18.96], [7.273, 0.635, 24.457], [6.929, 1.3, 20.168], [7.269, 9.881, 22.87], [5.55, 3.713, 21.191], [0.319, 2.839, 19.416], [3.799, 3.647, 19.164], [5.521, 7.042, 24.888], [5.556, 2.514, 19.308], [3.772, 0.634, 24.456], [8.891, 2.05, 19.663], [7.429, 9.981, 20.744], [1.937, 7.138, 19.485], [2.021, 8.473, 23.353], [9.022, 3.226, 23.372], [9.02, 4.6, 24.842], [2.022, 1.785, 24.892], [7.362, 4.873, 20.803], [5.522, 8.472, 23.353], [0.002, 9.849, 20.76], [2.281, 2.2, 19.398], [2.803, 9.97, 17.044], [5.383, 7.79, 19.244], [3.801, 4.926, 20.741], [3.516, 10.001, 20.787], [7.27, 5.892, 24.467], [3.771, 5.892, 24.467], [6.005, 6.274, 20.427], [9.02, 7.041, 24.888], [5.52, 9.846, 24.82], [8.887, 8.676, 21.316], [2.019, 4.6, 24.842], [5.522, 3.224, 23.373], [2.171, 3.447, 21.181], [5.765, 7.352, 17.207], [1.691, 0.518, 20.364], [0.271, 5.891, 24.466], [0.634, 9.848, 17.152], [3.769, 4.632, 22.888], [0.272, 0.635, 24.456], [9.211, 6.072, 20.339], [3.586, 8.961, 19.062], [7.212, 10.342, 15.158], [0.27, 4.633, 22.886], [5.521, 4.6, 24.841], [7.272, 4.634, 22.887], [1.92, 8.642, 21.153], [0.272, 2.11, 23.077], [9.024, 9.845, 24.821], [2.02, 7.041, 24.886], [4.155, 1.247, 20.126], [3.771, 7.356, 23.071], [0.27, 7.355, 23.069], [9.022, 8.471, 23.353], [9.197, 0.846, 21.327], [2.051, 5.968, 21.163], [2.023, 3.224, 23.373], [9.022, 1.784, 24.895], [7.271, 7.355, 23.07], [7.273, 2.11, 23.078], [2.836, 5.685, 13.252], [3.809, 5.086, 16.286], [0.456, 4.594, 20.645], [5.524, 1.785, 24.895], [2.022, 9.847, 24.821], [8.436, 7.307, 18.664], [3.787, 6.394, 19.278], [3.766, 9.88, 22.868], [2.55, 10.317, 15.174], [0.987, 5.494, 18.965], [1.54, 4.864, 15.883], [0.595, 8.551, 16.99], [6.226, 1.152, 13.656], [5.953, 2.111, 17.421], [5.426, 8.967, 21.117], [2.735, 1.258, 17.735], [6.964, 0.971, 14.702], [0.944, 7.02, 13.14], [8.354, 9.633, 17.254], [5.166, 8.078, 16.261], [2.67, 4.971, 16.07], [5.116, 7.655, 15.105], [7.716, 3.647, 12.285], [9.334, 5.582, 11.379], [10.409, 7.844, 19.56], [9.314, 7.09, 19.488], [6.392, 5.465, 15.145], [9.482, 1.7, 12.48], [0.924, 2.166, 10.788], [9.233, 10.38, 19.21], [1.886, 6.343, 13.16]]}, "structure_after_r2SCAN": {"cell_angstrom": [10.5, 10.5, 30.0], "elements": "Si O O O O Si O Si O O O O O O O O Si O O O O Si Si O Si Si Si Si O O O O O O O O O Si O O O Si Si O O O Si O Si Si Si Si O O Si O O O O O O O Si Si O O Si Si O Si O O O O O O O Hf O O O O O O Hf Hf Hf Hf Hf Hf Hf O O Hf Hf Hf Hf Hf Hf Hf Hf Hf Hf O O O O O Hf O O O Hf O O Hf O O O O O O O O O O O O O Hf O O Hf O O O O O Hf O O O O O O O O C O O O O C O La C C O O O O C La O O O C", "tags": "00000110011001011111111110001000100000011011111001110100100101001111111022111212111212111222212111111221221221112122111222122212221122221112211211111111111111111111111", "positions_angstrom": [[9.438, 1.567, 7.241], [3.667, 6.087, 7.4], [10.252, 8.343, 5.62], [7.912, 2.169, 7.394], [0.241, 3.894, 8.522], [1.11, 9.191, 10.742], [5.033, 2.466, 11.635], [0.986, 3.529, 7.149], [6.335, 0.138, 7.155], [5.221, 8.21, 11.542], [10.013, 8.404, 16.721], [3.45, 8.221, 8.924], [4.907, 9.695, 5.264], [9.029, 3.012, 10.24], [9.073, 8.654, 8.12], [7.15, 4.841, 16.8], [7.939, 5.294, 12.302], [3.812, 2.127, 13.972], [1.283, 5.41, 10.449], [3.838, 10.131, 13.06], [2.559, 8.759, 11.388], [6.233, 7.23, 10.686], [5.103, 2.769, 13.236], [8.038, 5.871, 13.77], [10.314, 5.689, 10.176], [6.342, 1.71, 7.511], [2.511, 9.424, 8.334], [1.383, 8.343, 5.824], [5.305, 4.236, 13.746], [2.467, 2.821, 7.271], [5.47, 8.047, 7.204], [5.261, 2.635, 6.694], [7.243, 1.255, 11.152], [9.355, 0.16, 6.46], [1.267, 4.969, 6.475], [10.402, 2.577, 6.385], [9.43, 6.233, 8.86], [3.481, 10.419, 5.675], [10.253, 1.352, 8.635], [1.655, 10.094, 9.491], [5.456, 6.643, 9.386], [2.72, 5.62, 6.154], [2.987, 0.75, 13.89], [6.634, 5.977, 11.593], [5.825, 1.852, 9.063], [1.645, 8.496, 17.567], [0.468, 1.241, 12.074], [7.583, 8.795, 5.875], [6.082, 9.27, 6.34], [5.692, 1.388, 10.605], [4.083, 9.389, 11.625], [9.068, 7.756, 9.406], [2.229, 6.995, 5.39], [7.11, 4.382, 19.549], [9.071, 9.065, 6.531], [2.196, 9.582, 5.105], [8.194, 2.46, 17.858], [1.453, 8.596, 7.43], [3.56, 4.339, 5.487], [7.654, 7.932, 10.198], [3.37, 10.364, 7.316], [0.258, 10.196, 11.65], [4.518, 7.212, 8.213], [3.714, 2.834, 6.174], [7.031, 2.719, 15.474], [10.454, 8.08, 10.302], [7.041, 3.293, 17.064], [8.322, 2.398, 11.577], [1.566, 1.196, 13.236], [10.46, 2.645, 9.6], [4.74, 10.547, 10.65], [3.457, 1.497, 5.244], [-0.019, 10.681, 23.154], [3.486, 2.907, 23.363], [4.498, 9.413, 17.194], [8.806, 4.386, 21.487], [6.654, 9.985, 19.2], [6.984, 1.435, 24.743], [6.662, 2.031, 20.393], [6.98, 10.681, 23.156], [5.257, 4.608, 21.424], [0.046, 3.598, 19.66], [3.466, 4.336, 19.413], [5.232, 7.842, 25.174], [5.295, 3.292, 19.599], [3.484, 1.434, 24.742], [8.633, 2.793, 19.896], [7.12, 10.722, 21.045], [1.787, 7.894, 19.84], [1.732, 9.272, 23.639], [8.733, 4.026, 23.659], [8.731, 5.4, 25.128], [1.734, 2.585, 25.178], [7.132, 5.669, 21.033], [5.233, 9.272, 23.639], [-0.228, 10.616, 21.033], [1.983, 2.881, 19.606], [2.646, 10.495, 17.298], [5.22, 8.57, 19.362], [3.387, 5.558, 21.05], [3.27, 10.767, 21.067], [6.982, 6.692, 24.753], [3.482, 6.692, 24.753], [6.208, 7.261, 20.482], [8.732, 7.841, 25.174], [5.231, 10.646, 25.106], [8.63, 9.459, 21.573], [1.73, 5.4, 25.128], [5.234, 4.024, 23.66], [1.85, 4.163, 21.471], [5.744, 7.679, 17.51], [1.452, 1.321, 20.767], [-0.018, 6.691, 24.752], [0.52, 10.329, 17.195], [3.48, 5.432, 23.174], [-0.017, 1.435, 24.742], [9.055, 6.817, 20.54], [3.263, 9.699, 19.348], [7.204, 10.996, 15.477], [-0.019, 5.433, 23.172], [5.232, 5.4, 25.127], [6.983, 5.434, 23.173], [1.683, 9.412, 21.469], [-0.017, 2.91, 23.363], [8.735, 10.644, 25.107], [1.731, 7.841, 25.172], [3.898, 2.0, 20.382], [3.483, 8.155, 23.357], [-0.018, 8.155, 23.355], [8.733, 9.271, 23.639], [8.874, 1.568, 21.547], [1.716, 6.729, 21.517], [1.734, 4.024, 23.659], [8.734, 2.584, 25.181], [6.982, 8.155, 23.356], [6.984, 2.91, 23.364], [2.755, 6.216, 13.552], [3.769, 5.339, 16.394], [0.174, 5.346, 20.899], [5.235, 2.584, 25.181], [1.734, 10.647, 25.107], [8.389, 8.069, 18.819], [3.685, 7.164, 19.842], [3.478, 10.68, 23.154], [2.721, 10.713, 15.388], [0.915, 6.203, 19.271], [1.579, 4.633, 16.112], [0.5, 9.004, 17.123], [6.281, 1.584, 13.765], [5.612, 2.836, 17.724], [5.174, 9.78, 21.379], [2.371, 1.776, 18.024], [6.842, 1.557, 14.929], [0.725, 7.276, 13.157], [8.391, 10.324, 17.515], [5.086, 8.377, 16.633], [2.671, 4.982, 16.24], [5.038, 8.105, 15.446], [7.678, 3.67, 12.308], [9.247, 5.589, 11.377], [10.272, 8.605, 19.864], [9.191, 7.84, 19.701], [6.212, 5.849, 15.032], [9.496, 1.766, 12.521], [0.938, 2.181, 10.808], [9.3, 11.25, 19.366], [1.737, 6.736, 13.329]]}, "run_times": ["melt and quench of 2 cells with the learned potential PET-MAD, 64 runs (167 atoms): 2,798 to 6,594 s each on 4 vCPUs (AMD EPYC, Intel Xeon).", "r²SCAN relaxation, 121 runs (167 atoms): 194 to 1,022 s each on 16 vCPUs (AMD EPYC, Intel Xeon).", "HSE06 single point, 4 runs (167 atoms): 457 to 934 s each on 16 vCPUs (AMD EPYC, Intel Xeon)."]}